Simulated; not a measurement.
{"property": "core-level binding energies and their shifts (XPS)", "surface": "bare C54-TiSi₂(001)", "species": "SiMe2(NMe2)2 (bis(dimethylamino)dimethylsilane), adsorbed whole. 1 of its N is bonded to 1 Ti of the surface.", "structure_from": "r²SCAN+rVV10 in our DFT code relaxed it, after a search with a learned potential. It's the lowest structure found in which the adsorbate stays whole, and its reactions, which may lead lower, weren't searched for. In that functional it lies at -1.28 eV from the clean slab and the free adsorbate.", "series": ["Core levels after adsorption of SiMe2(NMe2)2 on bare silicides and aluminides, changing the compound"], "slab": "The slab was cut from the bulk crystal, with 4 atomic layers. The lowest 2 are held at the bulk's places. Here its cell has 32 Ti, 65 Si, 6 C, 18 H and 2 N in all, on 1.57 nm², which makes 0.64 of the added species per nm². This four-layer slab takes a slight (2×1) distortion, which is calculated and not a measured one. The clean face is metastable, as a rearranged form of a slab of 96 atoms lies about 1.1 eV lower in r²SCAN+rVV10.", "definition": "A binding energy is the energy that takes one electron out of that atom's core shell, with the other electrons relaxed and the nuclei held, as in the main line of an X-ray photoelectron spectrum (XPS). It counts from the Fermi level. For a shift from a gas, the clean face's work function is added. A shift is this line less the other, so that a positive one is a higher binding energy. Its initial-state part is the change in the depth of the shell's Kohn–Sham level without a hole, and its final-state part is the rest, which is negative where the hole is better screened. Satellites, multiplets and vibrations are left out.", "method": "Plane-wave PAW DFT in VASP 6.6.1, in r²SCAN, RPBE and PBEsol, all on that one structure, with a cutoff of 450 eV, real-space projectors, Gaussian smearing of 0.15 eV, a Γ-centred 3×3 mesh, and the Coulomb kernel cut off across the vacuum. The PAW files are Ti_sv, Si_GW, C, H and N_GW. Each energy is the difference of two self-consistent total energies, with and without the hole (ΔSCF). The hole is spherical and has no spin, and the rest of the core is frozen. The runs have no spin. The electron goes to the Fermi level. Our own classical correction, for a charge and its mirror image with the calculated dipole, takes out the repulsion of the hole's periodic images. Charges are Bader's, from critic2, and count the hole's own. They're only a rough guide to a shift, since a hole makes its atom's basin swell, and the border between two atoms of one element moves easily. So a species' gain of Bader electrons overstates what the hole draws from the slab, most of all where its atom is bonded to the surface. A bond here is a distance within about 0.4 Å of the sum of two covalent radii.", "scale": "The calculation gives only differences, so each functional is made to match one measured line of each element, which no shift depends on: Si 2p3/2 at 107.1 eV in SiH4 gas (our estimate from the 107.3 eV that Ozaki et al., 2016 give for Si 2p, which we take for the doublet's centre); N 1s at 405.52 eV in NH3 gas (as given by Jana and Herbert, 2023); C 1s at 290.84 eV in CH4 gas (as given by Wang and Chong, 2025); Ti 2p3/2 at 453.8 eV from the Fermi level in titanium (as given by the X-Ray Data Booklet).", "known_errors": "Our lab check was on faces of metals, clean and with atoms or small molecules. r²SCAN missed 19 measured shifts of the substrate's own top atoms by 0.07 eV on average, or 20% of their mean size (RPBE by 0.06 eV and PBEsol by 0.06 eV), and by 0.1 at most, and had the right sign in 15 of the 15 of 0.2 eV or more. It missed 34 binding energies by 0.20 eV on average, or 0.05% (RPBE by 0.26 eV and PBEsol by 0.27 eV), and by 0.7 at most. In a change of those from one species or surface to another it missed by 0.29 eV, or 23% of the changes' mean size. That met our own marks. It had no case like this one, with such a species on this sort of substrate, so these values' errors may be larger. The scale of Ti is set in a metallic crystal, and carries over to other materials less well. On such scales r²SCAN's binding energies of gases were off from measurements by -0.1 to +0.1 eV for Sn, -1.2 to -0.3 eV for Ti, -1.1 to -0.3 eV for Cr, +0.3 to +0.4 eV for Fe and +0.2 to +0.9 eV for Co (at most 0.3%), and no other element was tested. A distance between such a line and another element's has that error too, and shifts between like compounds should be surer. On the molecules by which we chose the PAW files, r²SCAN's shifts differed on average from those of all-electron PySCF, whose whole core relaxes, by 0.18 eV for Si (7%; 6 molecules; 0.11 eV in the final-state part alone), 0.04 eV for N (1%; 8 molecules; 0.02 eV in the final-state part alone), 0.05 eV for C (1%; 10 molecules; 0.03 eV in the final-state part alone) and 0.09 eV for Ti (3%; 3 molecules; 0.10 eV in the final-state part alone). In tests on Al, Cu or Ru, a line moved by 0.02 eV on average and 0.07 at most with the holes twice as far apart, at the same coverage (6 holes, in PBEsol); by 0.01 eV on average and 0.02 at most with a finer k-mesh (6 holes, in PBEsol); by 0.04 eV on average and 0.14 at most with a cutoff of 600 eV and exact projectors (6 holes, in r²SCAN). At the top of a tall species the holes' distance moved one by 0.11 eV. No thicker slab of a metal was tested. No shift of a surface species from a free molecule was checked against measurements, and such a one also has the error of the face's vacuum level. The lines are for this coverage, and include the field of the species in the other cells. In three PBEsol tests outside metals, a quarter of the coverage moved a line by 0.14 to 0.37 eV, or 14 to 27% of the species' change to the vacuum level. A line also depends on its structure: bonds 0.02 Å shorter moved one molecule's Hf 4f by 0.22 eV.", "substrate": {"about": "Its own lines are of a hole in a supercell of 108 atoms of the bulk crystal, at the slab's calculated lattice. The scales' crystals have lattices of their own, so even a pure metal's line can differ a little from the one that sets its scale.", "binding_energy_eV": {"Ti 2p3/2": {"r²SCAN": 453.35, "RPBE": 453.39, "PBEsol": 453.36}, "Si 2p3/2": {"r²SCAN": 98.97, "RPBE": 99.08, "PBEsol": 99.16}}, "clean_face's_work_function_eV": {"r²SCAN": 3.76, "RPBE": 3.66, "PBEsol": 3.84}, "work_function_with_the_species_in_r²SCAN_eV": 2.91}, "lines": [{"line": "Si 2p3/2", "atom": "Si1", "which_is": "Si in SiMe2(NMe2)2, bonded to 2 N and 2 C", "atoms_like_it_with_itself": 1, "bond_lengths_ang": {"N": [1.73, 1.82], "C": [1.86, 1.88]}, "height_over_the_clean_face's_outermost_heavy_atom_ang": 3.6, "doubt": "With a hole in every cell the work function is under 2 eV, so the species probably draws too many electrons. In one such test, putting the holes twice as far apart cut those by 30%, and the line by 0.11 eV.", "binding_energy_eV": {"r²SCAN": 102.19, "RPBE": 102.1, "PBEsol": 102.03}, "shifts": [{"from": "the substrate's own line", "eV": {"r²SCAN": 3.21, "RPBE": 3.02, "PBEsol": 2.87}, "initial-state_part_in_r²SCAN_eV": 1.33, "final-state_part_in_r²SCAN_eV": 1.88}, {"from": "free SiMe2(NMe2)2's Si bonded to 2 N and 2 C", "eV": {"r²SCAN": 0.01, "RPBE": -0.09, "PBEsol": -0.03}, "initial-state_part_in_r²SCAN_eV": 1.58, "final-state_part_in_r²SCAN_eV": -1.57}], "in_r²SCAN": {"bader_charge_without_and_with_the_hole_e": [2.91, 2.36], "species'_gain_of_bader_electrons_with_the_hole": 0.33, "correction_for_the_hole's_images_already_included_eV": -0.1}}, {"line": "N 1s", "atom": "N2", "which_is": "N in SiMe2(NMe2)2, bonded to 2 C and Si, and to Ti of the surface", "atoms_like_it_with_itself": 1, "bond_lengths_ang": {"C": [1.49, 1.49], "Si": [1.82], "surface Ti": [2.47]}, "height_over_the_clean_face's_outermost_heavy_atom_ang": 2.6, "doubt": "With a hole in every cell the work function is under 2 eV, so the species probably draws too many electrons. In one such test, putting the holes twice as far apart cut those by 30%, and the line by 0.11 eV.", "binding_energy_eV": {"r²SCAN": 399.97, "RPBE": 399.91, "PBEsol": 400.0}, "shifts": [{"from": "free SiMe2(NMe2)2's N bonded to 2 C and Si", "eV": {"r²SCAN": 0.07, "RPBE": -0.03, "PBEsol": 0.04}, "initial-state_part_in_r²SCAN_eV": 2.15, "final-state_part_in_r²SCAN_eV": -2.08}], "in_r²SCAN": {"bader_charge_without_and_with_the_hole_e": [-1.47, -1.3], "species'_gain_of_bader_electrons_with_the_hole": 0.31, "correction_for_the_hole's_images_already_included_eV": -0.05}}, {"line": "C 1s", "atom": "C3", "which_is": "C in SiMe2(NMe2)2, bonded to 3 H and N", "atoms_like_it_with_itself": 4, "bond_lengths_ang": {"H": [1.09, 1.09, 1.1], "N": [1.49]}, "height_over_the_clean_face's_outermost_heavy_atom_ang": 2.9, "binding_energy_eV": {"r²SCAN": 286.31, "RPBE": 286.22, "PBEsol": 286.17}, "shifts": [{"from": "free SiMe2(NMe2)2's C bonded to 3 H and N", "eV": {"r²SCAN": -0.97, "RPBE": -1.08, "PBEsol": -1.0}, "initial-state_part_in_r²SCAN_eV": 1.19, "final-state_part_in_r²SCAN_eV": -2.16}], "in_r²SCAN": {"bader_charge_without_and_with_the_hole_e": [0.27, -0.83], "species'_gain_of_bader_electrons_with_the_hole": 0.37, "range_of_the_like_atoms'_initial-state_shifts_from_this_one_eV": [-0.1, 0.28], "correction_for_the_hole's_images_already_included_eV": -0.04}}, {"line": "N 1s", "atom": "N4", "which_is": "N in SiMe2(NMe2)2, bonded to 2 C and Si", "atoms_like_it_with_itself": 1, "bond_lengths_ang": {"C": [1.45, 1.45], "Si": [1.73]}, "height_over_the_clean_face's_outermost_heavy_atom_ang": 3.1, "doubt": "With a hole in every cell the work function is under 2 eV, so the species probably draws too many electrons. In one such test, putting the holes twice as far apart cut those by 30%, and the line by 0.11 eV.", "binding_energy_eV": {"r²SCAN": 399.57, "RPBE": 399.52, "PBEsol": 399.6}, "shifts": [{"from": "free SiMe2(NMe2)2's N bonded to 2 C and Si", "eV": {"r²SCAN": -0.33, "RPBE": -0.42, "PBEsol": -0.37}, "initial-state_part_in_r²SCAN_eV": 1.48, "final-state_part_in_r²SCAN_eV": -1.81}], "in_r²SCAN": {"bader_charge_without_and_with_the_hole_e": [-1.56, -1.34], "species'_gain_of_bader_electrons_with_the_hole": 0.31, "correction_for_the_hole's_images_already_included_eV": -0.07}}, {"line": "C 1s", "atom": "C5", "which_is": "C in SiMe2(NMe2)2, bonded to 3 H and Si", "atoms_like_it_with_itself": 2, "bond_lengths_ang": {"H": [1.09, 1.09, 1.09], "Si": [1.86]}, "height_over_the_clean_face's_outermost_heavy_atom_ang": 3.6, "doubt": "With a hole in every cell the work function is under 2 eV, so the species probably draws too many electrons. In one such test, putting the holes twice as far apart cut those by 30%, and the line by 0.11 eV.", "binding_energy_eV": {"r²SCAN": 285.15, "RPBE": 285.12, "PBEsol": 285.09}, "shifts": [{"from": "free SiMe2(NMe2)2's C bonded to 3 H and Si", "eV": {"r²SCAN": -0.67, "RPBE": -0.77, "PBEsol": -0.7}, "initial-state_part_in_r²SCAN_eV": 1.08, "final-state_part_in_r²SCAN_eV": -1.75}], "in_r²SCAN": {"bader_charge_without_and_with_the_hole_e": [-0.78, -1.44], "species'_gain_of_bader_electrons_with_the_hole": 0.37, "range_of_the_like_atoms'_initial-state_shifts_from_this_one_eV": [0.0, 0.11], "correction_for_the_hole's_images_already_included_eV": -0.08}}, {"line": "Ti 2p3/2", "atom": "Ti6", "which_is": "surface Ti bonded to 8 Si, and to N of the species", "atoms_like_it_with_itself": 1, "bond_lengths_ang": {"Si": "2.57 to 2.98", "species N": [2.47]}, "height_over_the_clean_face's_outermost_heavy_atom_ang": 0.1, "binding_energy_eV": {"r²SCAN": 454.11, "RPBE": 454.08, "PBEsol": 454.05}, "shifts": [{"from": "the substrate's own line", "eV": {"r²SCAN": 0.75, "RPBE": 0.69, "PBEsol": 0.69}, "initial-state_part_in_r²SCAN_eV": 1.15, "final-state_part_in_r²SCAN_eV": -0.4}], "in_r²SCAN": {"bader_charge_without_and_with_the_hole_e": [1.32, 0.92], "correction_for_the_hole's_images_already_included_eV": 0.0}}], "agreement_of_the_functionals": {"shifts_whose_sign_they_agree_on": 5, "shifts_whose_sign_they_disagree_on": 0, "other_shifts_within_0.1_eV_of_zero_in_one_or_more": 2, "their_mean_span": "0.13 eV, or 15% of the shifts' mean size"}, "clean_face's_top_atoms'_binding_energies_in_r²SCAN_eV": ["Si bonded to 2 Si and 4 Ti, 0.1 Å deep: 99.04", "Ti bonded to 8 Si, 0.1 Å deep: 453.74", "Ti bonded to 10 Si, 2.2 Å deep: 453.35", "Ti bonded to 10 Si, 2.1 Å deep: 453.68", "Si bonded to 2 Si and 5 Ti, 2.2 Å deep: 99.11"], "structure": {"about": "In Å, with z along the outward normal. The atoms with lines are numbered, and the rest of the species and the slab's nearest atoms follow.", "cell_ang": [[12.547, 0.0, 0.0], [-1.763, 12.492, 0.0], [0.0, 0.0, 23.0]], "atoms": ["Si1 0.00 0.00 0.00", "N2 -1.30 0.82 -0.99", "C3 -2.60 0.17 -0.66", "N4 0.38 -1.60 -0.53", "C5 1.53 1.05 0.04", "Ti6 -1.13 0.94 -3.44", "C -0.64 -0.15 1.76", "H 0.21 -0.47 2.37", "H -1.01 0.78 2.18", "H -1.42 -0.91 1.88", "H 1.34 1.98 0.57", "H 1.90 1.30 -0.96", "H 2.32 0.52 0.58", "C -1.39 2.22 -0.50", "H -3.40 0.67 -1.21", "H -2.59 -0.87 -0.96", "H -2.82 0.24 0.41", "H -2.26 2.71 -0.95", "H -0.50 2.78 -0.79", "H -1.51 2.26 0.59", "C -0.43 -2.75 -0.18", "C 1.73 -1.99 -0.87", "H -1.45 -2.45 0.08", "H -0.01 -3.30 0.67", "H -0.49 -3.44 -1.03", "H 2.31 -1.15 -1.27", "H 1.70 -2.83 -1.60", "H 2.29 -2.40 -0.02", "Ti 2.39 -2.17 -3.65", "Si -0.34 -1.49 -3.69", "Si -1.57 2.22 -5.71", "Si 0.73 2.88 -3.62", "Si -0.66 -0.34 -5.77", "Si -3.86 1.65 -3.70", "Si 1.60 0.48 -3.66", "Si -2.87 -1.46 -3.71", "Si -2.00 3.64 -3.61", "Si 0.76 -4.55 -3.70", "Ti -1.92 -3.84 -3.69", "Si 3.28 -4.62 -3.66", "Si 4.29 -0.25 -3.60", "Ti -3.35 0.11 -5.71", "Ti 3.49 2.42 -3.69", "Ti 1.15 1.68 -5.83", "Ti -5.51 -0.72 -3.70"]}, "run_times": ["the ground state of a slab in VASP, in PBEsol and then RPBE and then r²SCAN (123 atoms): 6,789 s on 16 vCPUs (Intel Xeon).", "a core hole of a slab in VASP, in PBEsol and then RPBE and then r²SCAN, 6 runs (123 atoms): 2,319 to 3,976 s each on 16 vCPUs (Intel Xeon)."]}